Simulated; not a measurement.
{"material": "amorphous Zr₄₂Hf₂₆Si₁₉La₁₃ oxide", "family": "amorphous high-κ oxides", "design": {"base": "Zr", "second": "La", "second_percent": 13, "third": "Hf", "third_percent": 26, "fourth": "Si", "fourth_percent": 19, "nitrogen": 0}, "nominal_atomic_percent": {"Hf": 8.86, "La": 4.43, "O": 65.93, "Si": 6.47, "Zr": 14.31}, "method": "One cell of this glass, which learned potentials quenched from the melt and DFT then relaxed. One cell's values scatter about the glass's. Springs kept the hot anions from pairing. So fast a quench leaves more disorder than a real glass has, and the composition may really crystallise or unmix. VASP then calculated the cells in r²SCAN+rVV10 at one k-point, without spin. A cell counts as relaxed if no force is over 0.15 eV/Å. A learned potential proposes how the ions follow a strain or a field, and directions in which it slides are pinned. That can leave one cell's modulus a fifth too high. The moduli are Voigt's averages, an upper bound. Neighbours are counted within 1.32 times the cation's usual distance to its three nearest anions, and their means are over the cations. The mean bond length averages each kind of bond's median. The formation energy is from the elements' crystals and molecules, whose runs had their own cutoff and k-meshes, with no correction. The electrons' responses are plain r²SCAN's. The spectrum is of independent electrons on a finer mesh, with the empty bands raised by HSE06's shift. Tauc's line is fitted where α is 30,000 to 200,000 per cm, and no gap is given where it ends well below the cells' lowest transitions. The index is at 633 nm, from ε∞ in a finite field, with that spectrum's dispersion.", "check_against_measurements": {"summary": "Against measurements on dense films and bulk glasses of oxides and oxynitrides, this method's mean error, and its root-mean-square error in a change, were: density 1% low and 5% (45 cases); Young's modulus 18% low and 21% (29 cases); index 1% high and 3% (34 cases); dielectric constant κ 3% low and 37% (76 cases); Tauc gap 13% low and 23% (31 cases, and 1 with no value). Over amorphous materials of all sorts, they were 1% high and 2% for 50 bond lengths, and 1% high and 13% for 53 coordination numbers. No formation energy or thermal conductivity was compared.", "properties": {"density": {"bar": "met", "least_change_taken_as_resolved": "12%"}, "Young's modulus": {"bar": "missed, with an error in a change of 21% (23% among films), against a bar of 11% and 64% for predicting no change", "least_change_taken_as_resolved": "26%"}, "refractive index": {"bar": "missed, with an error in a change of 4.1% among films, against a bar of 3.5% and 19% for predicting no change", "least_change_taken_as_resolved": "7%"}, "dielectric constant κ": {"bar": "missed, with an error in a change of 37% (45% among films), against a bar of 15% and 90% for predicting no change", "least_change_taken_as_resolved": "57%"}, "Tauc gap": {"bar": "missed, with an error in a change of 23%, against a bar of 9% and 39% for predicting no change", "least_change_taken_as_resolved": "26%"}, "mean bond length": {"bar": "missed, with an error in a change of 2.7% among films, against a bar of 2% and 22% for predicting no change", "least_change_taken_as_resolved": "4%"}, "mean coordination number": {"bar": "missed, with an error in a change of 13% (15% among films), against a bar of 10% and 69% for predicting no change", "least_change_taken_as_resolved": "17%"}}}, "known_limit": "In the comparison with measurements, five of nine films with much La or Zr had a calculated κ of 1.6 to 1.8 times the measured one, though two of LaLuO₃ had a third too little. So a rise in κ that comes from adding either may not be real.", "atoms_in_the_cell": {"Hf": 9, "La": 4, "O": 66, "Si": 7, "Zr": 14}, "density_g_per_cm3": 5.967, "mean_coordination": 5.912, "mean_bond_length_angstrom": 2.109, "formation_energy_ev_per_atom": -3.551, "static_dielectric_constant": 16.917, "refractive_index": 2.005, "tauc_gap_ev": 5.569, "electronic_dielectric_constant": 3.907, "hse06_gap_between_levels_at_gamma_ev": 5.602, "failures": ["It gave no elastic constants. They came out unstable, which this method's noise can cause."], "structure_from_the_learned_potential": {"cubic_cell_side_angstrom": 10.954, "positions_angstrom": {"Hf": [[6.889, 4.136, 3.97], [6.442, 10.84, 6.485], [10.482, 6.413, 9.083], [8.19, 8.73, 9.216], [5.899, 7.705, 7.118], [9.108, 2.908, 1.497], [8.008, 6.411, 1.229], [3.077, 5.386, 3.545], [3.204, 8.94, 5.005]], "La": [[8.863, 2.754, 6.375], [2.316, 4.275, 0.438], [6.075, 7.901, 3.596], [1.856, 1.59, 3.267]], "O": [[10.22, 10.543, 4.532], [0.585, 9.441, 1.939], [0.027, 3.399, 7.787], [4.928, 5.905, 7.221], [7.165, 8.181, 1.517], [10.521, 4.292, 1.902], [1.728, 0.787, 1.037], [8.507, 8.311, 4.203], [7.367, 9.285, 7.394], [1.937, 1.399, 7.368], [10.617, 6.801, 4.421], [2.585, 0.075, 5.304], [2.852, 7.649, 6.58], [8.892, 10.124, 10.562], [8.625, 2.719, 8.931], [8.735, 6.987, 10.284], [7.624, 1.183, 1.58], [6.538, 10.362, 3.207], [2.519, 3.598, 2.728], [6.406, 1.915, 10.332], [7.183, 6.981, 8.447], [10.003, 1.864, 0.023], [0.521, 2.15, 5.279], [4.853, 4.72, 4.543], [6.207, 6.018, 0.048], [5.215, 10.71, 1.063], [3.132, 4.264, 7.73], [8.561, 4.727, 5.182], [4.404, 7.962, 0.684], [9.07, 9.994, 2.16], [10.323, 1.336, 2.43], [1.218, 6.128, 7.996], [0.987, 9.592, 7.398], [1.517, 6.035, 2.233], [7.797, 0.686, 5.341], [0.49, 10.805, 9.769], [4.6, 1.345, 2.962], [1.8, 5.204, 5.304], [10.469, 8.465, 9.188], [4.536, 8.115, 8.604], [3.994, 9.709, 3.276], [7.354, 5.899, 3.049], [1.188, 8.764, 4.802], [7.035, 1.1, 7.887], [6.749, 6.833, 5.56], [6.318, 3.708, 8.414], [1.617, 2.387, 9.94], [10.032, 7.155, 6.941], [6.462, 9.386, 10.063], [5.215, 9.205, 5.773], [9.903, 6.949, 1.881], [8.406, 2.692, 3.533], [3.694, 5.846, 10.19], [4.629, 0.677, 6.929], [0.342, 5.762, 10.861], [3.391, 2.612, 5.678], [3.725, 2.357, 0.362], [2.193, 8.631, 9.607], [4.173, 5.534, 1.739], [9.158, 5.165, 8.378], [3.386, 0.164, 9.906], [10.064, 0.81, 7.42], [8.307, 4.49, 0.318], [6.511, 3.125, 5.74], [6.329, 3.569, 2.127], [3.681, 7.26, 4.048]], "Si": [[0.886, 9.393, 9.007], [0.068, 5.814, 1.567], [3.217, 1.138, 6.405], [7.06, 2.285, 8.942], [4.672, 6.386, 0.456], [2.59, 1.303, 10.701], [5.018, 10.772, 2.72]], "Zr": [[10.637, 10.83, 0.885], [4.225, 9.318, 10.178], [5.59, 2.085, 1.185], [8.588, 0.567, 3.498], [7.314, 10.117, 0.914], [0.918, 7.04, 6.013], [7.523, 5.154, 9.41], [10.701, 1.839, 9.086], [1.564, 3.518, 6.584], [4.882, 4.0, 6.491], [10.411, 8.673, 3.418], [8.791, 6.69, 5.394], [3.227, 6.419, 8.253], [0.427, 0.12, 6.118]]}}, "structure_relaxed_by_dft": {"cubic_cell_side_angstrom": 10.929, "positions_angstrom": {"Hf": [[6.917, 4.158, 3.981], [6.44, 10.811, 6.475], [10.42, 6.355, 9.069], [8.167, 8.71, 9.167], [5.848, 7.676, 7.084], [8.951, 2.92, 1.481], [7.999, 6.379, 1.191], [3.066, 5.347, 3.557], [3.2, 8.915, 4.973]], "La": [[8.98, 2.792, 6.272], [2.278, 4.256, 0.436], [6.049, 7.894, 3.545], [1.705, 1.606, 3.274]], "O": [[10.25, 10.565, 4.484], [0.613, 9.454, 1.93], [0.037, 3.401, 7.804], [4.947, 5.834, 7.222], [7.161, 8.156, 1.487], [10.348, 4.33, 1.97], [1.737, 0.822, 1.036], [8.485, 8.369, 4.226], [7.354, 9.207, 7.331], [1.941, 1.382, 7.326], [10.576, 6.813, 4.442], [2.562, 0.086, 5.252], [2.882, 7.605, 6.549], [8.868, 10.125, 10.514], [8.605, 2.591, 8.749], [8.692, 6.968, 10.22], [7.606, 1.159, 1.625], [6.541, 10.339, 3.253], [2.477, 3.58, 2.711], [6.535, 2.067, 10.403], [7.155, 6.96, 8.397], [9.925, 1.906, 0.008], [0.456, 2.182, 5.309], [4.861, 4.677, 4.515], [6.18, 5.992, 0.038], [5.232, 10.738, 1.082], [3.129, 4.231, 7.729], [8.548, 4.778, 5.149], [4.401, 7.925, 0.728], [9.063, 9.97, 2.147], [10.268, 1.36, 2.4], [1.201, 6.097, 7.98], [0.995, 9.484, 7.392], [1.494, 5.996, 2.247], [7.845, 0.689, 5.414], [0.502, 10.766, 9.749], [4.692, 1.409, 3.003], [1.785, 5.227, 5.295], [10.453, 8.415, 9.212], [4.527, 8.054, 8.608], [3.992, 9.722, 3.267], [7.352, 5.922, 3.027], [1.176, 8.78, 4.814], [6.847, 0.847, 8.107], [6.686, 6.807, 5.509], [6.273, 3.607, 8.354], [1.621, 2.374, 9.903], [9.979, 7.163, 6.97], [6.443, 9.339, 10.041], [5.164, 9.208, 5.785], [9.881, 6.985, 1.869], [8.412, 2.661, 3.61], [3.657, 5.821, 10.183], [4.664, 0.828, 6.771], [0.304, 5.705, 10.857], [3.304, 2.661, 5.591], [3.76, 2.367, 0.334], [2.2, 8.584, 9.621], [4.177, 5.465, 1.746], [9.09, 5.115, 8.328], [3.4, 0.152, 9.876], [10.074, 0.743, 7.409], [8.314, 4.507, 0.212], [6.558, 3.124, 5.732], [6.608, 3.567, 2.054], [3.669, 7.24, 4.002]], "Si": [[0.889, 9.336, 9.018], [0.033, 5.798, 1.596], [3.197, 1.179, 6.318], [7.042, 2.206, 8.902], [4.65, 6.347, 0.469], [2.612, 1.306, 10.668], [5.036, 10.792, 2.744]], "Zr": [[10.602, 10.829, 0.875], [4.226, 9.271, 10.178], [5.606, 2.132, 1.21], [8.561, 0.563, 3.525], [7.318, 10.088, 0.903], [0.894, 7.076, 6.036], [7.436, 5.131, 9.335], [10.655, 1.819, 9.063], [1.558, 3.557, 6.581], [4.893, 3.928, 6.476], [10.393, 8.674, 3.385], [8.742, 6.743, 5.403], [3.221, 6.367, 8.232], [0.449, 0.058, 6.119]]}}, "run_times": ["melt and quench on the learned potential PET-MAD-S 1.6 (with VASP's single points, to correct its pressure), 6 runs (100 to 103 atoms): 7,003 to 9,142 s each on 4 vCPUs (AMD EPYC).", "r²SCAN+rVV10 relaxation in VASP, 6 runs (100 to 103 atoms): 448 to 2,792 s each on 16 vCPUs (AMD EPYC, Intel Xeon).", "r²SCAN response to a field in VASP, 4 runs (100 to 103 atoms): 1,283 to 2,104 s each on 16 vCPUs (AMD EPYC, Intel Xeon).", "r²SCAN+rVV10 force constants in VASP, 4 runs (100 to 103 atoms): 754 to 2,644 s each on 16 vCPUs (AMD EPYC).", "r²SCAN+rVV10 elastic constants in VASP, with no result: 1,578 s on 16 vCPUs (Intel Xeon).", "HSE06 levels in VASP, 4 runs (100 to 103 atoms): 241 to 518 s each on 16 vCPUs (AMD EPYC, Intel Xeon).", "r²SCAN optical spectrum in VASP, 4 runs (100 to 103 atoms): 737 to 1,123 s each on 16 vCPUs (AMD EPYC, Intel Xeon).", "r²SCAN+rVV10 elastic constants in VASP, 5 runs (100 to 103 atoms): 830 to 1,688 s each on 16 vCPUs (AMD EPYC, Intel Xeon)."]}